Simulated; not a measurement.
{"formula": "La6PdGe2", "space_group": "P-62m", "property": "magnetic moments under pressure", "method": {"name": "r²SCAN, from cells of slightly less and more volume with the shape and atoms relaxed, at 0 K", "program": "dft", "known_error": "In our tests of r²SCAN on three strongly magnetic metals, the net moment's fall with pressure was within 12% of the measured one in two of them, but three times too small in YFe₂, and in 29 crystals whose d ln m/d ln V was 1 or more, another meta-GGA found no magnetic order in half, and typically differed by a factor of two in the rest."}, "caution": "The crystal's structure or ground state is in some doubt; see the notes after the results.", "structure": {"cell": {"a": 8.243, "c": 4.49}, "sites": [["La", "3f", 0.4313, 0, 0], ["La", "3g", 0.7521, 0, 0.5], ["Pd", "1a", 0, 0, 0], ["Ge", "2d", "1/3", "2/3", 0.5]], "relaxed_in": "r²SCAN", "starting_structure": "a calculated one from the Alexandria database"}, "values": {"log_moment_slope_with_log_volume": 6.18, "hydrostatic_bulk_modulus_GPa": 46.2}, "ground_state": {"method": "r²SCAN", "program": "dft", "energy_above_hull_meV_per_atom": 47, "magnetic_order": "ferromagnetic", "kind_of_order_is_decided_in_this_method": false}, "notes_on_the_results": {"notes": ["With 2% less and more volume (steps of 0.02 in ln V), and the shape and atoms relaxed, in the same magnetic order, the pressure changes by +0.97 and −0.87 GPa, which is a bulk modulus of 46.2 GPa. Each 1% of volume changes a by 0.45% and c by 0.11%.", "The integral of the spin density's size, which is 0.25 μB per atom, changes by −13.14% when squeezed and by +11.58% when stretched, so d ln m/d ln V is 6.18. The net moment changes by −0.226 and +0.222 μB per formula unit.", "The remaining notes are on the crystal's structure and ground state.", "The magnetic order is undecided, since the lowest states are too close to rank with confidence. DFT often gives a metal weak moments that the real one lacks, so this one's may not be real."]}, "run_times": {"this_property": ["r²SCAN relaxation in a fixed cell, 7 runs (9 atoms, 396 k-points, spin-polarised): from 37 s (1 step) to 63 s (3 steps) on 16 vCPUs, summing to 5.7 min."]}}